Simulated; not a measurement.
{"formula": "Y3Pd4P4", "space_group": "Immm", "property": "optical response and colour of a metal", "method": {"name": "r²SCAN", "program": "dft", "known_error": "In our tests on 21 metals, its reflectance near 633 nm missed the measured one by 4 percentage points in the median, but by 19 to 28 in copper, TiN and AuAl₂, and in an earlier test by 38 in VN."}, "notes": ["The spectrum is that of independent particles, without local fields or spin–orbit coupling. The free electrons' damping isn't calculated, but taken as 0.1 eV. The transitions between bands are smeared by 0.1 eV, and their lifetimes, which would smooth peaks and dips, are left out.", "A reflectance is a flat surface's at normal incidence, and the colour is that of its mirror reflection in daylight. They and ε are means over polarisations. The film is free-standing and has that mean ε, and the sunlight is AM1.5G. The sphere is far smaller than the wavelength, and a value for a range is a mean over photon energy. The dip is the lowest clear local minimum from 390 to 750 nm, and its place is only rough.", "The lowest plasmon is taken as the first energy at which ε₁ rises through zero with an ε₂ under 2, or under 5 if that zero is sharp. The strongest peak of energy loss can lie far higher. Over 8 eV ε₁ often grazes zero, so the plasmon can be many eV wide, and another zero could have counted. Its energy hasn't been tested against measurement."], "structure": {"cell": {"a": 3.979, "b": 7.109, "c": 13.507}, "sites": [["Y", "2a", 0, 0, 0], ["Y", "4j", 0.5, 0, 0.3773], ["Pd", "8l", 0, 0.3023, 0.3266], ["P", "4h", 0, 0.2079, 0.5], ["P", "4i", 0, 0, 0.2193]], "relaxed_in": "r²SCAN", "starting_structure": "a calculated one from the Alexandria database"}, "values": {"unscreened_plasma_energy_of_free_electrons_eV": 3.0, "least_unscreened_plasma_energy_over_polarisations_eV": 2.32, "polarisation_of_plasmon_and_onset": "along b", "lowest_plasmon_eV": 16.75, "interband_onset_eV": null, "reflectance_percent": {"450 nm": 40, "550 nm": 43, "633 nm": 41, "650 nm": 41}, "permittivity_at_633_nm": {"ε1": 8.3, "ε2": 13}, "dip_in_reflectance": {"wavelength_nm": 720, "reflectance_percent": 38}, "interband_ε2": {"0.5 eV": 31, "0.75 eV": 24, "1 eV": 18, "1.25 eV": 13, "1.5 eV": 12, "2 eV": 13, "3 eV": 13, "5 eV": 7.9}, "colour_CIELAB": {"L*": 71, "a*": -2, "b*": 2, "C*": 3}, "sunlight_absorbed_by_an_opaque_piece_percent": 55, "daylight_through_a_10_nm_film_percent": 32, "width_of_hyperbolic_range_eV": 0.0, "absorption_of_a_small_sphere_in_water_um2_per_um3": {"400 to 700 nm": 13, "700 to 1350 nm": 7.4}, "mean_interband_ε2_from_800_to_2500_nm": 19}, "ground_state": {"method": "r²SCAN", "program": "dft", "energy_above_hull_meV_per_atom": 67, "magnetic_order": "none"}, "notes_on_the_results": {"notes": ["The free electrons' plasma energy is 3.00 eV (3.1 along a, 3.4 along b and 2.3 along c). The plasmon is given for light polarised along b, where the crystal conducts best. That polarisation's ε₁ first rises through zero at 0.96 eV, but with an ε₂ of 18 that is too damped to count as a plasmon. The lowest zero that is sharp, or has little loss, is the plasmon at 16.75 eV.", "Up to 8 eV, the mean ε₂ of the transitions between bands has a local peak of 14 at 2.3 eV. For light polarised along b, the ε₂ of the transitions between bands is already over 1 at 0.3 eV, the lowest energy that is looked at, so no onset is given. A clear window, in which it stays under 1 just above the plasmon, is looked for only where the plasmon lies under 5 eV.", "At 633 nm, depending on the polarisation, it reflects 38% along a, 47% along b and 39% along c, a contrast of 9 points.", "The absorption of a small sphere of it in water has no strong, clear peak between 0.5 and 5 eV, but rises to 47 μm² per μm³ by 5 eV. The sphere's plasmon needs ε₁ near −3.5 and a small ε₂.", "From 6.81 eV to 7.47 eV, ε₁ is negative for one polarisation and positive for another, and that is the widest of several such stretches. But to count as hyperbolic it has to be larger in size than ε₂ in both, and no such range is 0.05 eV wide. Within that stretch it comes nearest at 7.21 eV, where ε is −0.57 + 7.2i along a, 0.56 + 7.1i along b and 0.20 + 7.0i along c."]}, "run_times": {"this_property": ["r²SCAN single point with independent-particle optics (11 atoms, 432 k-points, 156 bands, k·p interpolation between the k-points): 2.2 min on 4 vCPUs (AMD EPYC)."]}}